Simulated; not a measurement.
{"formula": "Pb4ZrTi3O12", "space_group": "I4mm", "property": "vacancy", "of": {"defect": "Ti vacancy", "site": ["Ti", "2a", 0, 0, 0.7703], "charge": 0}, "method": {"name": "r²SCAN supercell, relaxed in a fixed cell", "program": "dft", "known_error": "In 25 pure metals the vacancy's energy was 0.3 eV from the measured one on average and up to 1.1 eV off, and five vacancies other than O's in compounds with a gap were 0.2 to 1.1 eV too low; no alloy or metallic compound was checked, and of magnetic compounds only two oxides, whose O vacancies were 0.3 and 0.9 eV too high."}, "notes": ["Those differ slightly, which adds to the error of any difference between the runs, and can by itself fail a check.", "It is in a supercell of 80 atoms that repeats every 11.1 Å.", "In the compound the chemical potential of Ti is at most its element's, and wherever it is lower, the vacancy costs less by as much.", "Only the neutral defect was calculated, though in a crystal with a gap a charged one may cost less.", "An element's sites are numbered in the order in which the structure lists them.", "The values leave out spin–orbit coupling.", "The remaining notes are on the crystal's structure and ground state.", "The gap in r²SCAN is typically 20 to 30% too narrow, by our tests."], "caution": "Some of these results are doubtful; see the notes after them.", "values": {"formation_energy_with_its_atom_put_in_its_element_eV": 12.56, "the_same_with_no_atom_moved_eV": 17.11, "element_as": "ω-Ti (space group P6/mmm, lower in r²SCAN than its usual form)", "change_of_net_moment_muB": 2.0}, "structure": {"cell": {"a": 7.869, "c": 8.669}, "sites": [["Pb", "8c", 0.241, 0.241, 0], ["Zr", "2a", 0, 0, 0.2853], ["Ti", "2a", 0, 0, 0.7703], ["Ti", "4b", 0, 0.5, 0.2744], ["O", "2a", 0, 0, 0.0594], ["O", "2a", 0, 0, 0.5675], ["O", "4b", 0, 0.5, 0.0734], ["O", "8d", 0.2482, 0, 0.8185], ["O", "8d", 0.2601, 0, 0.3261]], "relaxed_in": "r²SCAN", "starting_structure": "an ordered model of a disordered alloy, made by putting other elements into a structure from the Materials Project or the Crystallography Open Database and relaxing it with the learned potential PET-OMat"}, "ground_state": {"method": "r²SCAN", "program": "dft", "energy_above_hull_meV_per_atom": 17, "magnetic_order": "none"}, "notes_on_the_results": {"notes": ["Of the sites that DFT relaxed, the cheapest is Ti1.", "Relaxing moves the nearest atoms: 5 O by between 1.02 Å inwards and 0.30 Å outwards. That counts only the distance from the site, and the whole move is up to 1.58 Å. The distances that shorten by 0.4 Å or more, to under 3.6 Å, are 1 O–O from 2.92 to 1.21 Å, 1 O–O from 3.91 to 3.09 Å and 1 O–O from 4.27 to 3.43 Å.", "The crystal's gap in r²SCAN is 2.42 eV, and the vacancy leaves 2.0 empty states in it, about 0.8 eV above the valence band.", "Many real oxides, nitrides and halides trap a hole on one or two anions beside a cation's vacancy, and a functional without exact exchange tends to spread it. So such a vacancy's empty levels may lie much deeper in the gap, and nothing here shows that it is a shallow acceptor.", "A learned potential (PET-OMat) gave DFT its first guesses. It also pushed the atoms around this vacancy to look for other minima, and the lowest that it reached in that way led DFT to the form that counts. Such a search can miss a still lower one. 11 further starting structures for DFT had a new bond or two between the vacancy's anions. Those gave no clearly lower form. Also relaxed: Ti2 from a pushed guess, 0.30 eV higher (its largest move is O's 1.25 Å and its shortest new contact is O–O at 1.22 Å); Ti2 from a starting structure with bonded anions, 0.41 eV higher (its largest move is O's 1.35 Å and its shortest new contact is O–O at 1.22 Å); Ti1 from a starting structure with bonded anions, 1.03 eV higher (its largest move is Pb's 0.96 Å and its shortest new contact is O–O at 1.21 Å); Ti1 from the undistorted crystal, 1.58 eV higher; Ti2 from a starting structure with bonded anions, 1.65 eV higher; Ti2 from a starting structure with bonded anions, 1.70 eV higher; Ti2 from the undistorted crystal, 1.77 eV higher; Ti2 from a starting structure with bonded anions, 1.98 eV higher; Ti1 from a starting structure with bonded anions, 2.09 eV higher; Ti1 from a starting structure with bonded anions, 2.20 eV higher; Ti2 from a starting structure with bonded anions, 2.68 eV higher; Ti1 from a starting structure with bonded anions, 3.78 eV higher."]}, "run_times": {"this_property": ["The learned potential PET-OMat, relaxations of a supercell with a vacancy (79 atoms, 2 defect positions): 2.1 min on 16 vCPUs (AMD EPYC).", "r²SCAN relaxation in a fixed cell, 26 runs (2×2×2 k-mesh): from 35 s (79 atoms, 8 steps) to 6.5 min (79 atoms, spin-polarised, 14 steps) on 16 vCPUs, summing to 67 min.", "r²SCAN single point, 34 runs (79 atoms, spin-polarised): from 29 s to 3.1 min (both of those: 2×2×2 k-mesh) on 16 vCPUs, summing to 42 min.", "r²SCAN single point, 2 runs (20 atoms): 10 s (32 k-points) and 22 s (4×4×4 k-mesh) on 4 vCPUs (AMD EPYC).", "r²SCAN single point, 9 runs (79 atoms, 2×2×2 k-mesh, spin-polarised): 1.8 to 6.6 min each on 16 vCPUs, summing to 30 min.", "Together these used 38 vCPU-hours.", "Its runs, timed or not, include those on the perfect crystal, but not any shared ones behind its element's energy."]}}